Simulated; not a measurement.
{"formula": "Y6Mg2C", "space_group": "C2/m", "property": "relaxed structure and formation energy", "method": {"name": "r²SCAN", "program": "dft", "known_error": "On alloys and other crystals with few anions or none in our tests, it missed measured formation enthalpies by 0.05 eV per atom and volumes by 1.5% on average. Its competing phases and elements may have used one too. Put on one zero, their energies agreed within 0.13 meV per atom in nine of ten, but about one magnetic run in fifty ended in another state."}, "notes": ["The hull is built from a list of measured and predicted phases of these elements, in the same method. Most of those were relaxed by a learned potential and then loosely by DFT, which in a few left the potential's cell as it was.", "In our tests the cohesive energies of 22 transition metals missed by 0.4 eV per atom on average, and a compound carries its elements' errors in proportion.", "The states at the Fermi level are averaged over about 0.1 eV.", "A label such as Y1 counts that element's sites, in the structure's order.", "The formation energy is relative to hcp Y (ferromagnetic in r²SCAN, unlike the real metal; the moments lower that metal by about 40 meV per Y atom), hcp Mg and graphite."], "values": {"formation_energy_eV_per_atom": -0.187, "energy_above_hull_meV_per_atom": 8, "cohesive_energy_eV_per_atom": 4.16, "band_gap_eV": 0.0, "states_at_fermi_level_per_eV_per_atom": 0.43, "unenhanced_sommerfeld_coefficient_mJ_per_K2_per_mol_of_atoms": 1.01, "density_g_per_cm3": 3.95, "volume_Å3_per_atom": 27.72, "magnetic_order": "none", "dimensions_of_bonding": 3, "is_polar": false, "nearest_neighbours_Å": {"Y–C": 2.44, "Y–Mg": 3.24}, "neighbours": {"Y1": "1 C at 2.44 Å, 4 Mg (1 at 3.24, 2 at 3.56 and 1 at 3.83 Å) and 8 Y (2 at 3.45, 2 at 3.46 and 4 at 3.65 Å)", "Y2": "1 C at 2.44 Å, 4 Mg at 3.37 to 3.70 Å and 8 Y at 3.45 to 3.66 Å", "Mg": "12 Y at 3.24 to 3.83 Å", "C": "6 Y at 2.44 Å [CY₆ octahedron]"}, "lowest_mixture_of_other_formulas": [{"formula": "Y4Mg2C", "space_group": "Cmmm", "share_of_atoms": 0.778, "formation_energy_eV_per_atom": -0.251, "structure_is_from": "OQMD"}, {"formula": "Y", "share_of_atoms": 0.222}], "energy_above_that_mixture_meV_per_atom": 8}, "structure": {"cell": {"a": 12.21, "b": 7.086, "c": 7.066, "beta": 125.31}, "sites": [["Y", "4i", 0.2433, 0, 0.2866], ["Y", "8j", 0.0216, 0.2434, 0.7788], ["Mg", "4i", 0.2506, 0, 0.7517], ["C", "2a", 0, 0, 0]], "relaxed_in": "r²SCAN", "before_relaxation": {"source": "a calculated one from the Alexandria database", "space_group": "C2/m", "cell": {"a": 12.183, "b": 7.079, "c": 7.07, "beta": 125.41}, "sites": [["Y", "4i", 0.2441, 0, 0.2879], ["Y", "8j", 0.0219, 0.2439, 0.7789], ["Mg", "4i", 0.2506, 0, 0.7511], ["C", "2a", 0, 0, 0]]}}, "notes_on_the_results": {"notes": ["DFT reaches this structure both by itself and after a learned potential has taken the relaxation's first steps. No distortion of lower symmetry was looked for, except any that an order of spins or orbitals brings, so the crystal may be unstable against one.", "Another structure of this formula, one from Alexandria in space group Fm-3m, lies 5 meV per atom above the crystal, which counts as a tie, and has nearly the same volume.", "No lower state came from starting with parallel spins. The first, coarse run had moments, which died in the relaxation."]}, "run_times": {"relaxation_and_ground_state": ["The learned potential PET-MAD, first guess at the structure, which DFT may not use (9 atoms): 14 s on 4 vCPUs (AMD EPYC).", "r²SCAN single point, 3 runs (9 atoms): from 13 s (192 k-points, light settings) to 25 s (48 k-points, spin-polarised) on 4 vCPUs (AMD EPYC), summing to 61 s.", "r²SCAN single point, 3 runs (9 atoms): from 9 s (7×7×7 k-mesh) to 12 s (192 k-points, spin-polarised, light settings) on 16 vCPUs (AMD EPYC), summing to 32 s.", "r²SCAN relaxation, 2 runs (9 atoms): 7 s (4×4×4 k-mesh, 3 steps) and 38 s (162 k-points, spin-polarised, 8 steps) on 16 vCPUs (AMD EPYC).", "r²SCAN single point with band energies (9 atoms, 192 k-points, bands at 290 k-points): 13 s on 16 vCPUs (AMD EPYC).", "Together these used 29 vCPU-minutes."]}}